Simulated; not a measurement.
{"formula": "C4H18B10N2", "space_group": "C2/c", "property": "refractive index and optical absorption", "method": {"name": "r²SCAN+rVV10 by independent particles, moved to HSE06's gap, without excitons, local fields, phonons or spin–orbit coupling", "program": "dft", "known_error": "In our tests on three crystals of molecules or rare-gas atoms the refractive index was 6 to 9% too high, partly because their relaxed cells are denser than the measured ones."}, "notes": ["The onsets rest on HSE06's gap, which is too narrow in such crystals, and leave out excitons, which lower a real edge and so take back much of that error, or reverse it. In our two tests, that gap lay 0.3 and 0.4 eV above the measured edge of absorption.", "The remaining notes are on the crystal's structure and ground state.", "In a crystal of molecules, the gap in r²SCAN+rVV10 was typically 35 to 45% narrower than by G₀W₀ in our tests."], "structure": {"cell": {"a": 15.005, "b": 10.859, "c": 7.677, "beta": 112.27}, "sites": [["C", "8f", 0.2041, 0.097, 0.3178], ["C", "8f", 0.2271, 0.4194, 0.4943], ["H", "8f", 0.0511, 0.0385, 0.8922], ["H", "8f", 0.0595, 0.2192, 0.4282], ["H", "8f", 0.0785, 0.4409, 0.6775], ["H", "8f", 0.0819, 0.1285, 0.6761], ["H", "8f", 0.1171, 0.3464, 0.073], ["H", "8f", 0.1606, 0.3705, 0.4781], ["H", "8f", 0.2068, 0.219, 0.8308], ["H", "8f", 0.2102, 0.4828, 0.9676], ["H", "8f", 0.2435, 0.1161, 0.6061], ["B", "8f", 0.0336, 0.2155, 0.5572], ["B", "8f", 0.0485, 0.3447, 0.7067], ["B", "8f", 0.0674, 0.2929, 0.9346], ["B", "8f", 0.0799, 0.1344, 0.9698], ["B", "8f", 0.123, 0.215, 0.8024], ["N", "8f", 0.1499, 0.1116, 0.1665]], "relaxed_in": "r²SCAN+rVV10", "starting_structure": "a measured one from the Crystallography Open Database"}, "values": {"refractive_index_at_long_wavelengths": 1.87, "electronic_permittivity": 3.5, "refractive_index_at_589_nm": 1.93, "refractive_index_at_589_nm_by_polarisation": {"along b": 1.77, "at 20° from a": 1.79, "at 43° from c": 2.21}, "birefringence_at_long_wavelengths": 0.366, "birefringence_at_589_nm": 0.44, "abbe_number": 19, "onset_of_direct_absorption_at_1_per_μm_eV": 3.96, "onset_above_band_gap_eV": 0.05, "onset_of_direct_absorption_at_10_per_μm_eV": 4.06, "direct_absorption_at_589_nm_per_μm": 0, "efficiency_of_an_ideal_solar_cell_0.5_μm_thick_by_direct_absorption_percent": 0.0}, "ground_state": {"method": "r²SCAN+rVV10", "program": "dft", "energy_above_hull_meV_per_atom": 253, "magnetic_order": "none"}, "notes_on_the_results": {"notes": ["Every transition is moved up by 0.70 eV, which makes the least direct gap 3.93 eV, as in HSE06. That is also its band gap, to within 0.02 eV.", "The transition across r²SCAN+rVV10's least direct gap, at Γ, is forbidden or nearly so: its Kane energy 2|p|²/m is under 0.01 eV. The first transition at that point whose mean Kane energy is 1 eV or more lies 0.34 eV higher.", "Some polarisation reaches 1 per μm at 3.95 eV, and at 4.12 eV all of them do, a spread of 0.17 eV. The first polarisation lies at 48° from a and the last at 28° from a, 75° apart.", "Up to 11 eV, the mean ε₂, smoothed by 0.1 eV, has 5 peaks, of which the lowest in energy and the most prominent are 5.3 at 4.3 eV, 2.3 at 5.6 eV, 3.0 at 6.8 eV and 4.6 at 9.1 eV."]}, "run_times": {"this_property": ["HSE06 single point with band energies (68 atoms, 12 k-points, bands at 4 k-points): 24 s on 16 vCPUs (AMD EPYC).", "r²SCAN+rVV10 single point with independent-particle optics (68 atoms, 32 k-points, 8-point k-mesh for the optics, 224 bands, k·p interpolation between the k-points): 43 s on 16 vCPUs (AMD EPYC).", "r²SCAN+rVV10 single point with independent-particle optics (68 atoms, 32 k-points, 1 k-point for the optics, 92 empty bands): 26 s on 16 vCPUs (AMD EPYC).", "Together these used 25 vCPU-minutes."]}}